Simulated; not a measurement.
{"formula": "YCuS2", "space_group": "P2_12_12_1", "property": "Raman spectrum", "method": {"name": "harmonic modes at Γ, from force constants, Born charges and Raman tensors by perturbation theory in r²SCAN, with Placzek's formula for a powder's areas at 532 nm and 300 K, off resonance", "program": "The DFT code, with our own scripts for the modes, their symmetries and their areas", "known_error": "In our tests on 40 insulators, half of 110 measured Raman lines were met within 1.4%, and nine in ten within 7%; the line of largest area was the one that is measured strongest in 8 of 10 crystals (whose spectra we took from memory), and no efficiency was set against a measured one."}, "notes": ["Strongest means of largest area. Widths aren't calculated, and a narrow line may stand taller.", "Only a few kinds of bond are examined in naming a mode's motion, so it may also stretch others.", "Polar modes are given at their transverse frequencies, with only the Raman area that is scattered within about 15 cm⁻¹ of those. Their longitudinal and oblique waves scatter at other frequencies, and are left out of the lines, the total and the shares.", "Copper's filled 3d levels lie too high in r²SCAN, which often makes the gap far too narrow, so the electrons' response may be several times too large.", "Stability away from Γ wasn't calculated.", "The remaining notes are on the crystal's structure and ground state.", "r²SCAN puts Cu's and Ag's filled d levels too high, so such a compound's gap is typically 0.6 to 1.1 eV too narrow, and can close."], "caution": "Some of these results are doubtful; see the notes after them.", "structure": {"cell": {"a": 4.21, "b": 6.059, "c": 12.557}, "sites": [["Y", "4a", 0.2272, 0.1862, 0.1233], ["Cu", "4a", 0.008, 0.3111, 0.6287], ["S", "4a", 0.2266, 0.1127, 0.7767], ["S", "4a", 0.2331, 0.5241, 0.9804]], "relaxed_in": "r²SCAN", "starting_structure": "a calculated one from the Materials Cloud three-dimensional crystals database, as copied in the data set Massive Atomic Diversity"}, "values": {"lines_allowed_by_symmetry": 45, "strongest_line_cm-1": 281, "strongest_line_percent_of_area": 17, "strongest_line_efficiency_1e-9_per_cm_per_sr": 860, "total_efficiency_1e-9_per_cm_per_sr": 5100, "lines": [{"frequency_cm-1": 54, "symmetry": "A", "area_percent_of_strongest": 2, "kinetic_energy_and_motion": "Cu 46%, Y 38%, S 16%"}, {"frequency_cm-1": 61, "symmetry": "A", "area_percent_of_strongest": 38, "kinetic_energy_and_motion": "Cu 44%, Y 38%, S 18%"}, {"frequency_cm-1": 73, "symmetry": "B2", "area_percent_of_strongest": 3, "kinetic_energy_and_motion": "Cu 97%"}, {"frequency_cm-1": 73, "symmetry": "B1", "area_percent_of_strongest": 2, "kinetic_energy_and_motion": "Cu 58%, Y 28%"}, {"frequency_cm-1": 76, "symmetry": "B1", "area_percent_of_strongest": "<1", "kinetic_energy_and_motion": "Cu 72%, Y 22%"}, {"frequency_cm-1": 77, "symmetry": "A", "area_percent_of_strongest": 13, "kinetic_energy_and_motion": "Cu 59%, Y 32%"}, {"frequency_cm-1": 82, "symmetry": "B3", "area_percent_of_strongest": 42, "kinetic_energy_and_motion": "Cu 81%, Y 15%"}, {"frequency_cm-1": 88, "symmetry": "A", "area_percent_of_strongest": 2, "kinetic_energy_and_motion": "Cu 62%, Y 29%"}, {"frequency_cm-1": 95, "symmetry": "B2", "area_percent_of_strongest": 3, "kinetic_energy_and_motion": "Cu 57%, Y 34%"}, {"frequency_cm-1": 95, "symmetry": "B3", "area_percent_of_strongest": "<1", "kinetic_energy_and_motion": "Cu 74%, Y 17%"}, {"frequency_cm-1": 100, "symmetry": "B3", "area_percent_of_strongest": "<1", "kinetic_energy_and_motion": "Cu 79%, Y 16%"}, {"frequency_cm-1": 102, "symmetry": "B1", "area_percent_of_strongest": 7, "kinetic_energy_and_motion": "Cu 66%, Y 27%"}, {"frequency_cm-1": 104, "symmetry": "B2", "area_percent_of_strongest": 24, "kinetic_energy_and_motion": "Cu 54%, Y 32%"}, {"frequency_cm-1": 111, "symmetry": "B1", "area_percent_of_strongest": 8, "kinetic_energy_and_motion": "Y 62%, Cu 26%"}, {"frequency_cm-1": 114, "symmetry": "B2", "area_percent_of_strongest": 16, "kinetic_energy_and_motion": "Cu 46%, Y 43%"}, {"frequency_cm-1": 122, "symmetry": "A", "area_percent_of_strongest": 5, "kinetic_energy_and_motion": "Cu 67%, Y 29%"}, {"frequency_cm-1": 132, "symmetry": "B3", "area_percent_of_strongest": 2, "kinetic_energy_and_motion": "Y 68%, S 17%, Cu 15%"}, {"frequency_cm-1": 139, "symmetry": "B2", "area_percent_of_strongest": "<1", "kinetic_energy_and_motion": "Y 80%, S 20%"}, {"frequency_cm-1": 143, "symmetry": "B1", "area_percent_of_strongest": "<1", "kinetic_energy_and_motion": "Y 42%, Cu 32%, S 27%"}, {"frequency_cm-1": 153, "symmetry": "B3", "area_percent_of_strongest": 9, "kinetic_energy_and_motion": "Y 79%"}, {"frequency_cm-1": 163, "symmetry": "A", "area_percent_of_strongest": 4, "kinetic_energy_and_motion": "S 79%; stretches Cu–S"}, {"frequency_cm-1": 183, "symmetry": "B2", "area_percent_of_strongest": 3, "kinetic_energy_and_motion": "S 88%; stretches Cu–S"}, {"frequency_cm-1": 194, "symmetry": "A", "area_percent_of_strongest": 85, "kinetic_energy_and_motion": "Y 79%"}, {"frequency_cm-1": 197, "symmetry": "B3", "area_percent_of_strongest": 17, "kinetic_energy_and_motion": "S 66%, Y 31%"}, {"frequency_cm-1": 205, "symmetry": "A", "area_percent_of_strongest": 42, "kinetic_energy_and_motion": "S 82%, Y 17%"}, {"frequency_cm-1": 208, "symmetry": "B1", "area_percent_of_strongest": 29, "kinetic_energy_and_motion": "S 75%, Y 15%; stretches Cu–S"}, {"frequency_cm-1": 221, "symmetry": "B2", "area_percent_of_strongest": 12, "kinetic_energy_and_motion": "S 72%, Y 28%"}, {"frequency_cm-1": 222, "symmetry": "B3", "area_percent_of_strongest": 2, "kinetic_energy_and_motion": "S 92%"}, {"frequency_cm-1": 224, "symmetry": "B1", "area_percent_of_strongest": "<1", "kinetic_energy_and_motion": "S 76%, Y 22%"}, {"frequency_cm-1": 235, "symmetry": "B2", "area_percent_of_strongest": 23, "kinetic_energy_and_motion": "S 91%"}, {"frequency_cm-1": 235, "symmetry": "B1", "area_percent_of_strongest": 10, "kinetic_energy_and_motion": "S 80%, Y 18%"}, {"frequency_cm-1": 241, "symmetry": "B3", "area_percent_of_strongest": 3, "kinetic_energy_and_motion": "S 91%; stretches Cu–S"}, {"frequency_cm-1": 242, "symmetry": "B1", "area_percent_of_strongest": 5, "kinetic_energy_and_motion": "S 85%"}, {"frequency_cm-1": 256, "symmetry": "A", "area_percent_of_strongest": 19, "kinetic_energy_and_motion": "S 90%"}, {"frequency_cm-1": 258, "symmetry": "B2", "area_percent_of_strongest": 3, "kinetic_energy_and_motion": "S 85%"}, {"frequency_cm-1": 260, "symmetry": "A", "area_percent_of_strongest": 5, "kinetic_energy_and_motion": "S 95%; stretches Cu–S"}, {"frequency_cm-1": 268, "symmetry": "B3", "area_percent_of_strongest": 1, "kinetic_energy_and_motion": "S 94%; stretches Cu–S"}, {"frequency_cm-1": 277, "symmetry": "B1", "area_percent_of_strongest": 4, "kinetic_energy_and_motion": "S 94%; stretches Cu–S"}, {"frequency_cm-1": 281, "symmetry": "A", "area_percent_of_strongest": 100, "kinetic_energy_and_motion": "S 94%"}, {"frequency_cm-1": 294, "symmetry": "B3", "area_percent_of_strongest": 3, "kinetic_energy_and_motion": "S 93%"}, {"frequency_cm-1": 303, "symmetry": "B2", "area_percent_of_strongest": 4, "kinetic_energy_and_motion": "S 92%; stretches Cu–S"}, {"frequency_cm-1": 314, "symmetry": "B2", "area_percent_of_strongest": 5, "kinetic_energy_and_motion": "S 86%"}, {"frequency_cm-1": 316, "symmetry": "A", "area_percent_of_strongest": 29, "kinetic_energy_and_motion": "S 90%"}, {"frequency_cm-1": 348, "symmetry": "B1", "area_percent_of_strongest": 3, "kinetic_energy_and_motion": "S 96%"}, {"frequency_cm-1": 364, "symmetry": "B3", "area_percent_of_strongest": 5, "kinetic_energy_and_motion": "S 86%"}], "optical_modes_by_where_symmetry_allows_them": {"Raman": "12A", "Raman and infrared": "11B1 + 11B2 + 11B3"}, "mean_electronic_permittivity": 7.8}, "ground_state": {"method": "r²SCAN", "program": "dft", "energy_above_hull_meV_per_atom": 52, "magnetic_order": "none"}, "notes_on_the_results": {"notes": ["The line at 194 cm⁻¹ is 85% as strong as the strongest, so a small error could make them change places.", "In the vibration at 281 cm⁻¹, with the largest move of an atom taken as 0.1 Å, the first-order changes of length include −0.03 to +0.07 Å for Cu–S (2.38 to 2.44 Å long, and changing most at 2.44) and −0.07 to +0.07 Å for Y–S (2.65 to 2.80 Å long, and changing most at 2.74).", "For the three strongest lines, the sites with at least 15% of the kinetic energy are: S2 (66%) and S1 (29%) in the A line at 281 cm⁻¹; Y (79%) in the A line at 194 cm⁻¹; S2 (79%) and Y (17%) in the A line at 205 cm⁻¹. An element's sites are numbered in the structure's order.", "With a least direct gap of only 1.34 eV in r²SCAN, the Raman strengths are rough, and in our test a gap of 1.2 eV gave ZnO the wrong strongest line. They grow fast as a gap narrows, so any error in the gap shows in them, and a laser of 2.33 eV that is near the real gap, or above it, gives other strengths, by resonance.", "The remaining notes are on the crystal's structure and ground state.", "The crystal lies 52 meV per atom above another structure of this formula, one from the Materials Project in space group Pnma."]}, "run_times": {"this_property": ["r²SCAN DFPT Γ-point phonons, permittivity and Born charges with their ground state (16 atoms, 72 k-points, further k-points of its own for the field's response): 85 s on 16 vCPUs (AMD EPYC).", "r²SCAN DFPT Raman tensors and χ⁽²⁾ with their ground state (16 atoms, 48 k-points, 352-point k-mesh for the density and further k-points of its own for the field's response): 7.5 min on 16 vCPUs (Intel Xeon).", "Together these used 2.4 vCPU-hours."]}}